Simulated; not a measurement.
{"film": "amorphous In–Ga–Zn oxide (In:Ga:Zn = 2:1:2)", "defect": "an oxygen vacancy", "series": "Oxygen vacancies in amorphous In–Ga–Zn oxide (In:Ga:Zn = 2:1:2), from site to site", "method": "Plane-wave PAW DFT in our DFT code, at the one k-point (¼, ¼, ¼) and at the film's own fixed lattice. r²SCAN found the structures, with the middle of a smooth cutoff at 330 eV in the searches and then at 540 eV. HSE06, DD-PBE0 and HISS are single points at those structures, at 510 eV. DD-PBE0 has 1/ε∞ = 0.265 of exact exchange, by the film's calculated ε∞, and HISS is a double range-separated hybrid. An even number of electrons was relaxed without spin, and then tested for a lower magnetic state in r²SCAN, but in the hybrids only at saddles with a narrow gap. \"HSE06, relaxed\" is no single point, but has each structure converged again in HSE06. At each charge DFT relaxed starting structures about the site, and for a full shell that stayed there a learned potential proposed more. The lowest form at the site was taken, which needn't be the lowest in the cell. Where hops were searched, it then settled, step by step, into any lower minimum that it reaches with its electrons kept, either over less than 0.2 eV or, if that minimum is no hop away, by a way no higher than its lowest hop. Values are for the settled form unless they say otherwise. A vacancy lies at that O site of the perfect film which is left over when all O are matched to those by the least movement, so it can move while trapped electrons stay on some of the same metals. An ionised one often settles at another site, and its main level then includes that move. Annealing, which wasn't done, would let an ionised one find lower sites and the glass close up further about it, and so raise its levels. A formation energy has the Fermi level at the conduction edge, counts O from ½O₂ and H from ½H₂ at rest, and has Kumagai and Oba's correction for a charge's images. A level (q/q′) is the Fermi level at which those charges tie. Levels are counted from the same method's conduction edge in the perfect cell, with its atoms at rest, so a negative one is in the gap and a positive one in the band. That edge is at Γ, from a 2×2×2 mesh. Electrons that spread over more than a quarter of the atoms are the band's, and give no value. Atoms' shares and charges, lengths and harmonic wavenumbers are r²SCAN's. A free energy adds the ideal gas and three modes for each atom that comes or goes, and no other change in the film's vibrations or edges. To see whether the glass itself had relaxed, each full shell's form was undone, with any missing O put back in the best of up to 25 holes. A form one hop away wasn't, and may include such a gain. It's the end of one of the lowest few hops, and others may end lower. In, Ga and Zn count as bonded to O within 2.65, 2.35 and 2.5 Å, and to H within 2.45, 2.2 and 2.25. A bond to O is broken or made if it passes that by 0.15 Å on both sides. Coordinates are in Å from the O, the vacant site, the H or the middle of two H.", "film's_making": "The film is modelled by 7 cubic, periodic and stoichiometric cells of 161 atoms, with no surface and no hydrogen of their own. A learned potential cooled each from a melt, at 10 K/ps from 1,900 to 700 K, at no pressure. 1 more of this film's cells was dropped for beginning to crystallise. r²SCAN relaxed the cells to zero pressure, though a cube keeps a shear stress of about 1 GPa, and aged them: it put a vacancy (neutral, and +2) or a proton at each O, or a hydride beside each metal atom, relaxed, undid that and relaxed again, and kept any form that was over 0.04 eV lower with no O–O or metal–metal bond. A wider search can still find lower ones. A sputtered or ALD film isn't made so, and its structure may differ.", "known_errors": "At 34 sites r²SCAN's search was repeated with twice the effort and another seed. Of their 60 forms, 49 kept their energy within 0.05 eV. Seven came out lower, by up to 0.4 eV (about 30% of r²SCAN's gap), and four higher, by up to 0.75. Forms in five compositions were relaxed again in cells eight times as large, in r²SCAN at the lower cutoff and with no new search. Some bare vacancies then gave their electrons to the band, and fell by 0.4 to 1.5 eV (30% of r²SCAN's gap or more), so the small cell can hold forms that a film wouldn't. They were all three neutral ones whose filled level lay within 0.3 eV of the conduction edge, three of 13 from there to 0.7, and seven of nine at +1 within 0.6, but none of 13 deeper forms. With electrons kept at the defect, 39 levels moved by 0.05 eV (root mean square; 4% of that gap), and 81 formation energies by 0.06, but 20 others, in which more than five atoms move over 0.5 Å, by 0.18 (15%). At the same structures, 16 r²SCAN levels differed in VASP by 0.04 eV, and 40 formation energies by 0.07 (root mean squares; 3 and 5% of the gap). From each method's conduction edge, 29 levels lay on average 0.57 eV higher in r²SCAN than in the RPA with G₀W₀'s edge, and 0.40 higher in HSE06 (19 and 14% of G₀W₀'s gap). DD-PBE0's and HISS's differed from the RPA's by 2 and 5% of it (root mean squares), though their gaps are 17% wider. Where the ionised vacancy barely stays at its site, how far it settles depends on the search. ", "lab_check": "We found no measured thermodynamic level or formation energy of this defect in an amorphous film, so those and their trends with composition are unchecked. In crystalline ZnO, each method makes the vacancy deep, with no stable +1 charge, as is observed. Its filled level's depth there was 32% (1.0 eV) less than its absorption peak's energy in HSE06, which misses our bar of 0.8 eV, and 9 to 11% less in DD-PBE0 and HISS. With no bar set, 53 neutral vacancies' filled levels in amorphous InGaZnO₄ were compared with the mean optical depths of states in two sorts of transistor, which were put down to vacancies only by comparison with DFT. On average HSE06's were 17 and 31% too shallow, DD-PBE0's 36 and 13% too deep, and HISS's within 15%. HSE06's gap of amorphous InGaZnO₄ is 21% under measured ones, and DD-PBE0's and HISS's are 8 to 9% over.", "cell": {"atoms": "In28 Ga14 Zn28 O91", "side_Å": 12.71, "film's_density_g/cm³": 6.03}, "site": "cell 2, site 106 (Ga2Zn), an O that was chosen at random, apart from its cell's others", "that_O_in_the_perfect_film": {"its_metals_(and_how_many_O_each_has)": "Ga at 1.82 Å (4 O), Ga at 1.85 Å (4 O), Zn at 1.98 Å (4 O)", "Bader_charge_e": -1.33, "electron's_potential_energy_over_the_mean_at_O_eV": -0.21, "atoms_within_3.5_Å_xyz": "O 0.00 0.00 0.00; Ga 1.20 -1.05 -0.88; Ga 0.13 1.23 1.38; Zn -1.70 -1.01 0.16; O -1.58 1.93 1.08; O 1.81 -2.03 0.58; O -2.41 -0.03 -1.46; Zn 0.46 -1.75 2.29; O 0.75 0.21 2.82; O 2.28 0.07 -1.88; O 0.33 -2.44 -1.71; O -1.68 -1.37 2.14; O -0.20 2.68 -1.55; In -2.28 2.07 -0.88; O 1.20 2.71 1.33; In 0.92 1.53 -2.94"}, "cell's_gap_eV": {"r²SCAN": 1.16, "HSE06": 2.25, "DD-PBE0": 3.09, "HISS": 3.15, "HSE06, relaxed": 2.33}, "calculated_static_permittivity_in_the_correction": 13.2, "charges": [{"charge": "+2", "starting_structures": "27, of which 2 went to another place or bonding", "film's_change": {"furthest_move": "O by 1.16 Å", "move_over_0.5_Å": "4 O, 2 Ga and 1 Zn", "bonds_broken": "1 In–O and 3 Zn–O", "bonds_made": "2 Ga–O and 1 Zn–O"}, "atoms_within_3.5_Å_xyz": "O -1.38 0.91 0.64; Zn -1.90 -0.92 0.29; Ga -0.15 1.36 1.89; Ga 1.66 -1.59 -1.64; O 0.92 0.10 2.72; O -2.40 -0.09 -1.61; O 1.94 -2.25 0.02; O 2.26 0.14 -1.95; O 0.00 -2.06 -2.17; Zn 0.34 -1.75 2.51; O -0.21 2.67 -1.57; In -2.25 1.95 -0.96; O -1.70 -1.39 2.33; O 0.79 2.83 1.45; In 0.91 1.57 -2.97", "formation_energy_eV": {"r²SCAN": 3.09, "HSE06": 3.22, "DD-PBE0": 3.96, "HISS": 4.13, "HSE06, relaxed": 3.29}, "of_which_the_images'_correction_in_r²SCAN_eV": 0.36, "a_lower_form_one_hop_away": {"hop": "the vacancy moves", "barrier_in_r²SCAN_eV": 0.62, "formation_energy_eV": {"r²SCAN": 2.83, "HSE06": 2.94, "DD-PBE0": 3.66, "HISS": 3.84, "HSE06, relaxed": 2.93}}}, {"charge": "+1", "starting_structures": "4, of which 1 gave electrons to the conduction band", "trapped_electrons": {"of_the_highest_filled_level": "Ga with 3 O has 29% (and gains 0.49 e), Zn with 4 O has 6% (and gains 0.05 e)", "closest_of_those_metals": "Ga–Zn at 3.04 Å, against 3.08 in the perfect film"}, "film's_change": {"furthest_move": "O by 1.04 Å", "move_over_0.5_Å": "2 O, 1 Zn and 1 Ga", "bonds_broken": "2 Zn–O", "bonds_made": "1 Ga–O and 1 Zn–O"}, "trapped_electrons'_Kohn–Sham_level_eV": {"r²SCAN": -0.24, "HSE06": -0.67, "DD-PBE0": -1.41, "HISS": -1.15, "HSE06, relaxed": -0.8}, "formation_energy_eV": {"r²SCAN": 3.97, "HSE06": 4.05, "DD-PBE0": 4.45, "HISS": 4.77, "HSE06, relaxed": 4.08}, "of_which_the_images'_correction_in_r²SCAN_eV": 0.1}, {"charge": "0", "starting_structures": "34, of which 8 gave electrons to the conduction band", "trapped_electrons": {"of_the_highest_filled_level": "Ga with 3 O has 16% (and gains 0.70 e), Ga with 3 O has 13% (and gains 0.51 e)", "closest_of_those_metals": "Ga–Ga at 2.57 Å, against 3.38 in the perfect film"}, "film's_change": {"furthest_move": "O by 0.68 Å", "move_over_0.5_Å": "1 O and 1 Ga", "bonds_broken": "1 Zn–O", "bonds_made": "1 Zn–O"}, "atoms_within_3.5_Å_xyz": "Ga 1.06 -0.70 -0.49; Ga 0.31 1.09 1.20; Zn -1.55 -1.22 0.07; O 0.01 -2.14 -1.18; O -1.46 1.79 1.03; O -2.30 -0.10 -1.41; O 1.81 -1.94 0.74; O 2.22 0.06 -1.81; O 0.76 0.22 2.84; O -1.59 -1.40 2.06; Zn 0.49 -1.78 2.38; O -0.16 2.59 -1.56; In -2.27 2.02 -0.88; O 1.25 2.69 1.31; In 0.96 1.48 -3.01", "trapped_electrons'_Kohn–Sham_level_eV": {"r²SCAN": -1.02, "HSE06": -1.73, "DD-PBE0": -2.51, "HISS": -2.36, "HSE06, relaxed": -1.72}, "formation_energy_eV": {"r²SCAN": 3.89, "HSE06": 3.77, "DD-PBE0": 3.82, "HISS": 4.28, "HSE06, relaxed": 3.76}, "a_lower_form_one_hop_away": {"hop": "the vacancy moves", "barrier_in_r²SCAN_eV": 1.8, "formation_energy_eV": {"r²SCAN": 3.41, "HSE06": 3.21, "DD-PBE0": 3.28, "HISS": 3.62, "HSE06, relaxed": 3.14}}}], "level_(+2/0)_from_the_conduction_edge_eV": {"r²SCAN": 0.4, "HSE06": 0.27, "DD-PBE0": -0.07, "HISS": 0.08, "HSE06, relaxed": 0.24}, "that_level_with_the_lower_forms_one_hop_away_eV": {"r²SCAN": 0.29, "HSE06": 0.14, "DD-PBE0": -0.19, "HISS": -0.11, "HSE06, relaxed": 0.11}, "stable_charge_at_the_conduction_edge,_before_any_hop": {"r²SCAN": "+2", "HSE06": "+2", "DD-PBE0": "0", "HISS": "+2", "HSE06, relaxed": "+2"}, "those_methods_agree_on_it": false, "levels_with_every_charge_at_the_chosen_site_eV": {"(+2/+1)": {"r²SCAN": 0.88, "HSE06": 0.83, "DD-PBE0": 0.49, "HISS": 0.65, "HSE06, relaxed": 0.79}, "(+1/0)": {"r²SCAN": -0.09, "HSE06": -0.28, "DD-PBE0": -0.63, "HISS": -0.49, "HSE06, relaxed": -0.32}}, "correlation_energy_U_there,_the_second_electron's_level_less_the_first's_eV": {"r²SCAN": -0.97, "HSE06": -1.11, "DD-PBE0": -1.13, "HISS": -1.14, "HSE06, relaxed": -1.11}, "notes": ["At charge +1, in r²SCAN, the highest filled level lies over the conduction edge or within 0.6 eV of it, so in a larger cell the band may take its electrons.", "In HISS, the other charge is the stable one after that hop."], "note_on_the_runs": "A run of rough relaxations has up to four, with the time of all and the steps of the longest.", "run_times": ["rough r²SCAN relaxations of a search, in our DFT code, 27 runs (160 to 161 atoms): 52 to 635 s each on 8 vCPUs (AMD EPYC, Intel Xeon).", "relaxations with a learned potential, and not DFT, 2 runs (160 atoms): 5 to 7 s each on one shared H100.", "r²SCAN relaxation and single point, in our DFT code, 3 runs (160 atoms): 155 to 589 s each on 8 vCPUs (AMD EPYC, Intel Xeon).", "single points in HSE06, DD-PBE0, HISS, with the search for lower states, in our DFT code, 3 runs (160 to 161 atoms): 35 to 36 s each on one H200.", "HSE06 relaxation and single point, in our DFT code, 3 runs (160 to 161 atoms): 19 to 22 s each on one H200.", "rough r²SCAN relaxations of a search, in our DFT code, 2 runs (160 atoms): 167 to 247 s each on 4 vCPUs (AMD EPYC).", "single points in HSE06, DD-PBE0, HISS, with the search for lower states, in our DFT code (160 atoms): 131 s on one H100.", "HSE06 relaxation and single point, in our DFT code (160 atoms): 63 s on one H100.", "the molecule O₂ in each method, in our DFT code (2 atoms): 48 s on one H200.", "r²SCAN force constants by finite differences, in our DFT code (161 atoms): 215 s on 8 vCPUs (AMD EPYC).", "r²SCAN relaxation and single point, in our DFT code (161 atoms): 11 s on one H200.", "single points in r²SCAN, HSE06, DD-PBE0, HISS, with the search for lower states, in our DFT code (161 atoms): 107 s on one H200.", "single points in HSE06, with the search for lower states, in our DFT code (161 atoms): 33 s on one H200."]}